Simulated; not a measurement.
{"formula": "C10H14CoN4O8", "space_group": "P-1", "property": "band gap", "method": {"name": "HSE06, without phonons or spin–orbit coupling", "program": "dft", "known_error": "In our tests on 44 magnetic insulators of 3d metals, HSE06 missed the measured gap, mostly an edge of absorption, by 0.7 eV on average, and was usually too wide."}, "notes": ["The least direct gap is taken within one spin.", "HSE06's band edges were sought on its k-mesh, at points where the ground state's bands lie at or near their edges, and where its own levels pointed to a narrower gap. So a place that symmetry doesn't fix is usually taken from those bands, and is only rough.", "Excitations within a partly filled d shell can absorb light far below this gap.", "Coordinates of k are in the reciprocal axes of the conventional cell.", "The remaining notes are on the crystal's structure and ground state.", "r²SCAN+rVV10 can choose the wrong magnetic order, or give one to a crystal that really has none."], "caution": "The crystal's structure or ground state is in some doubt; see the notes after the results.", "values": {"band_gap_eV": 3.07, "gap_type": "between opposite spins", "valence_top_at": "zone-boundary point k = (0, 0.5, 0)", "conduction_bottom_at": "near k = (0.5, 0.28, 0.38)", "least_direct_gap_eV": 3.09, "least_direct_gap_at": "zone-boundary point k = (0.5, 0.5, 0.5)"}, "structure": {"cell": {"a": 5.379, "b": 6.984, "c": 9.379, "alpha": 82.47, "beta": 89.75, "gamma": 71.52}, "sites": [["Co", "1a", 0, 0, 0], ["C", "2i", 0.1277, 0.179, 0.7296], ["C", "2i", 0.1488, 0.6904, 0.2476], ["C", "2i", 0.2858, 0.517, 0.3391], ["C", "2i", 0.4619, 0.5862, 0.6982], ["C", "2i", 0.4977, 0.3496, 0.8959], ["O", "2i", 0.1051, 0.2084, 0.1123], ["O", "2i", 0.2322, 0.2183, 0.6146], ["O", "2i", 0.2348, 0.0397, 0.831], ["O", "2i", 0.2463, 0.0115, 0.3797], ["N", "2i", 0.2561, 0.7551, 0.1291], ["N", "2i", 0.3533, 0.5186, 0.8145], ["H", "2i", 0.0562, 0.6816, 0.8683], ["H", "2i", 0.1745, 0.1393, 0.2099], ["H", "2i", 0.2001, 0.4633, 0.4344], ["H", "2i", 0.2226, 0.089, 0.4607], ["H", "2i", 0.3425, 0.7262, 0.6341], ["H", "2i", 0.4343, 0.9335, 0.3814], ["H", "2i", 0.409, 0.2923, 0.9892]], "relaxed_in": "r²SCAN+rVV10", "starting_structure": "a measured one from the Crystallography Open Database"}, "ground_state": {"method": "r²SCAN+rVV10", "program": "dft", "energy_above_hull_meV_per_atom": 157, "band_gap_eV": 1.33, "magnetic_order": "ferromagnetic", "kind_of_order_is_decided_in_this_method": false}, "notes_on_the_results": {"notes": ["The valence top is in the minority spin, and the conduction bottom in the other.", "The remaining notes are on the crystal's structure and ground state.", "Its volume ends 6% smaller than in the measured structure from which it began. The calculation leaves out thermal and zero-point expansion.", "The magnetic order is undecided, since the lowest states are too close to rank with confidence."]}, "run_times": {"this_property": ["HSE06 single point with band energies (37 atoms, 24 k-points, bands at 6 k-points, spin-polarised): 2.5 min on 16 vCPUs (Intel Xeon)."]}}